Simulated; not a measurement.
{"formula": "LuNi2B2C", "space_group": "I4/mmm", "property": "orbital make-up of the electronic states", "method": {"name": "r²SCAN, with Löwdin's projections of the states", "program": "our DFT code", "known_error": "In our tests on 61 crystals, our DFT code and VASP agreed within 0.05 eV on a centre and 1 point on a share nine times in ten, but another choice of orbitals often changes a share by 10 to 60% of itself, and typically moves a centre by 0.1 eV, or by 0.3 for an early metal's d and 0.7 for a metal's p."}, "notes": ["Our DFT code projects the states on free atoms' orbitals, made orthogonal by Löwdin's method, and our own script averages over energy, so counts and shares are approximate.", "A shell's centre is the mean energy of the middle 80% of its filled states, over all its element's atoms, and its marks are the means around their 10% and 90% points. Its count includes its share of the bonds, so a formally empty shell has one too.", "Energies are from the Fermi level, and states are counted down to −12 eV, or −17 for Lu 5d, B 2p and C 2p. A shell may have gaps between its marks, so its centre is a mean and needn't be a level. Weight in a distant band can pull a mark far out, and the centre too.", "Densities of states are of both spins, and are converged to about 5%, except beside narrow peaks and in dips. Those at the Fermi level are averaged over about 0.1 eV, so beside a steep edge they take in its tail.", "The rest of the states lies in shells that aren't named, such as most elements' outer s, or in no orbital, as between the atoms. Most metals' empty p shells aren't projected on, so their neighbours' counts and shares take in part of that weight.", "The d shell of Lu is wide enough to take in part of the neighbours' states, so its weight in the filled states and at the Fermi level can be too high.", "r²SCAN puts Lu's filled 4f levels too high, so their centre is too shallow.", "These states are calculated without spin–orbit coupling, which would split Lu 4f."], "structure": {"cell": {"a": 3.439, "c": 10.55}, "sites": [["Lu", "2a", 0, 0, 0], ["Ni", "4d", 0, 0.5, 0.25], ["B", "4e", 0, 0, 0.3589], ["C", "2b", 0, 0, 0.5]], "relaxed_in": "r²SCAN", "starting_structure": "a calculated one from the Materials Project"}, "values": {"filled_shells": {"Lu 5d": {"electrons_per_atom": 2.0, "centre_eV": -4.52, "lower_mark_eV": null, "upper_mark_eV": -0.8}, "Lu 4f": {"electrons_per_atom": 14.0, "centre_eV": -4.94, "lower_mark_eV": -5.1, "upper_mark_eV": -4.8}, "Ni 3d": {"electrons_per_atom": 8.7, "centre_eV": -2.7, "lower_mark_eV": -4.9, "upper_mark_eV": -1.4}, "B 2p": {"electrons_per_atom": 2.6, "centre_eV": -5.11, "lower_mark_eV": -9.3, "upper_mark_eV": -2.0}, "C 2p": {"electrons_per_atom": 3.4, "centre_eV": -5.3, "lower_mark_eV": -9.9, "upper_mark_eV": -1.6}}, "states_at_the_fermi_level_per_eV_per_atom": 0.54, "mean_states_per_eV_per_atom_in_ranges_from_the_fermi_level": {"−1.5 to 0 eV": 0.31, "−0.3 to 0 eV": 0.34, "0 to 0.3 eV": 0.57, "0 to 1.5 eV": 0.33}, "shares_at_the_fermi_level_percent": {"Ni 3d": 48, "Lu 5d": 16, "B 2p": 16, "C 2p": 4, "the rest": 15}, "states_at_the_fermi_level_per_eV_per_atom_of_its_element": {"Lu 5d": 0.53, "Lu 4f": 0.006, "Ni 3d": 0.79, "B 2p": 0.26, "C 2p": 0.12}}, "ground_state": {"method": "r²SCAN", "program": "our DFT code", "energy_above_hull_meV_per_atom": 0, "magnetic_order": "none"}, "notes_on_the_results": {"notes": ["Part of Lu 5d lies far down, among the s bands, which pull its lower mark down to −12.1 eV, so that isn't given as a value.", "Within 1.5 eV of the Fermi level the density of states, per eV and atom and averaged over about 0.1 eV, is highest (0.98) at the lower end of that range. Within 1.5 eV of the Fermi level it is lowest (0.13) at −0.45 eV."]}, "run_times": {"this_property": ["Our DFT code, r²SCAN single point with density of states (6 atoms, 11×11×11 k-mesh, 20×20×20 k-mesh for the density of states): 13 s on 16 vCPUs (AMD EPYC)."]}}